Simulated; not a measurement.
{"formula": "Hg2Ga2IBr", "space_group": "Pmc2_1", "property": "relaxed structure and formation energy", "method": {"name": "r²SCAN+rVV10", "program": "our DFT code"}, "notes": ["DFT took every step of the relaxation. No distortion of lower symmetry was looked for, except any that an order of spins or orbitals brings, so the crystal may be unstable against one.", "The values with spin–orbit coupling rest on a further run, with no atom moved. All the others leave it out. In our tests on six compounds, our DFT code and VASP differed by 0.01 eV per atom on average in the coupling's effect on the formation energy.", "The hull is built from a list of measured and predicted phases of these elements, in the same method. Most of those were relaxed by a learned potential and then loosely by DFT, which in a few left the potential's cell as it was.", "A label such as Hg1 counts that element's sites, in the structure's order.", "Our list of phases has no other structure of this formula, so none was compared.", "With spin–orbit coupling a gap in r²SCAN+rVV10 is usually too narrow, so it needn't be nearer the real one than the gap without."], "caution": "Some of these results are doubtful; see the notes after them.", "values": {"formation_energy_eV_per_atom": -0.211, "energy_above_hull_meV_per_atom": 123, "cohesive_energy_eV_per_atom": 1.96, "band_gap_eV": 0.59, "gap_is_direct": false, "least_direct_gap_eV": 0.93, "density_g_per_cm3": 6.84, "volume_Å3_per_atom": 30.22, "magnetic_order": "none", "formation_energy_with_spin_orbit_eV_per_atom": -0.193, "band_gap_with_spin_orbit_eV": 0.46, "least_direct_gap_with_spin_orbit_eV": 0.78, "dimensions_of_bonding": 3, "is_polar": true, "nearest_neighbours_Å": {"Hg–Ga": 2.79, "Ga–Br": 2.88, "Ga–I": 3.09}, "neighbours": {"Hg1": "1 Ga at 2.79 Å, 2 Hg at 3.11 Å and 1 I at 3.43 Å [1 more I at 5.05 Å]", "Hg2": "3 Ga (2 at 2.95 and 1 at 2.97 Å) and 2 Hg at 3.11 Å", "Ga1": "3 Hg (1 at 2.79 and 2 at 2.95 Å), 2 Br at 2.88 Å and 1 I at 3.17 Å", "Ga2": "1 Br at 2.97 Å, 1 Hg at 2.97 Å and 4 I (2 at 3.09 and 2 at 3.17 Å)", "I": "5 Ga (2 at 3.09 and 3 at 3.17 Å) and 1 Hg at 3.43 Å [IGa₅Hg octahedron, angles 80 to 99°]", "Br": "3 Ga (2 at 2.88 and 1 at 2.97 Å) [BrGa₃ trigonal pyramid]"}, "shortest_distances_of_other_pairs_Å": {"Hg–Br": 3.43}, "lowest_mixture_of_other_formulas": [{"formula": "Hg", "share_of_atoms": 0.333}, {"formula": "GaBr2", "space_group": "C2/m", "share_of_atoms": 0.25, "formation_energy_eV_per_atom": -0.838, "structure_is_from": "Alexandria"}, {"formula": "GaI2", "space_group": "C2/m", "share_of_atoms": 0.25, "formation_energy_eV_per_atom": -0.499, "structure_is_by_analogy": true}, {"formula": "Ga", "share_of_atoms": 0.167}], "energy_above_that_mixture_meV_per_atom": 123, "lower_form_from_a_second_start": {"space_group": "Pmc2_1", "cell": {"a": 4.096, "b": 9.614, "c": 8.779}, "sites": [["Hg", "2a", 0, 0.032, 0], ["Hg", "2b", 0.5, 0.0973, 0.2551], ["Ga", "2a", 0, 0.2776, 0.5183], ["Ga", "2b", 0.5, 0.6054, 0.8161], ["I", "2a", 0, 0.4009, 1.0751], ["Br", "2b", 0.5, 0.2529, 0.7232]]}}, "structure": {"cell": {"a": 4.334, "b": 9.259, "c": 9.037}, "sites": [["Hg", "2a", 0, 0.1385, 0], ["Hg", "2b", 0.5, 0.1825, 0.242], ["Ga", "2a", 0, 0.1607, 0.462], ["Ga", "2b", 0.5, 0.5031, 0.6741], ["I", "2a", 0, 0.5001, 0.918], ["Br", "2b", 0.5, 0.1819, 0.6716]], "relaxed_in": "r²SCAN+rVV10", "before_relaxation": {"source": "a calculated one from the Alexandria database", "space_group": "Pmc2_1", "cell": {"a": 4.485, "b": 9.795, "c": 9.385}, "sites": [["Hg", "2a", 0, 0.1219, 0], ["Hg", "2b", 0.5, 0.2011, 0.2392], ["Ga", "2a", 0, 0.1797, 0.4694], ["Ga", "2b", 0.5, 0.4811, 0.7016], ["I", "2a", 0, 0.4946, 0.9537], ["Br", "2b", 0.5, 0.1819, 0.6649]]}}, "notes_on_the_results": {"notes": ["With a gap as narrow as this crystal's, r²SCAN+rVV10 can put the wrong valley lowest, as it does in Ge.", "Through its 1 I and 2 Br, Ga1 shares edges with 2 Ga, and corners with 4 Ga (Ga–Br/I–Ga 95 to 97°). Through its 4 I and 1 Br, Ga2 shares edges with 6 Ga, and corners with 6 Ga (Ga–I–Ga 95 to 179°). That count leaves out Hg.", "Started from a learned potential's guess instead, DFT relaxes the crystal into another form, with space group Pmc2_1 and 28.81 Å³ per atom, which is 26 meV per atom lower, and which the energy above the hull doesn't count.", "Neighbours in that form: Hg1 has 1 Ga at 2.98 Å, 4 Hg (2 at 3.10 and 2 at 3.22 Å) and 1 I at 3.61 Å. Hg2 has 1 Ga at 2.91 Å, 4 Hg (2 at 3.10 and 2 at 3.22 Å) and 1 Br at 3.38 Å. Ga1 has 2 Br at 2.74 Å, 2 Ga at 2.93 Å, 1 Hg at 2.98 Å and 1 I at 3.13 Å. Ga2 has 1 Hg at 2.91 Å, 2 Ga at 2.93 Å and 2 I at 2.95 Å. I has 3 Ga (2 at 2.95 and 1 at 3.13 Å) and 1 Hg at 3.61 Å. Br has 2 Ga at 2.74 Å (97° apart) and 1 Hg at 3.38 Å.", "The other values and the later notes are of the crystal, and not of that form.", "The formation energy is relative to solid Hg, α-Ga, solid I₂ and solid Br₂.", "The GaI₂ in the mixture lies 15 meV per atom below a measured form, which is in space group R3c (COD 1537330).", "No moments survive from a start with parallel spins.", "The band gap is indirect, from a point near k = (0.16, 0, 0) to a point near k = (0.5, 0.04, 0.45). The least direct gap lies at a point near k = (0.19, 0, 0). Here k is in the reciprocal axes of the conventional cell.", "At its size, the gap in r²SCAN+rVV10 is typically 20 to 40% too narrow, by our tests, and can be under half the real one."], "on_the_method": {"known_error": "On compounds with a large volume per atom in our tests, it missed measured formation enthalpies by 0.06 eV per atom and volumes by 1.7% on average. Its competing phases and elements may have used any of our builds. Put on one zero, their energies agreed within 0.13 meV per atom in nine of ten, but about one magnetic run in fifty ended in another state."}}, "run_times": {"relaxation_and_ground_state": ["The learned potential PET-MAD, first guess at the structure, which DFT may not use (12 atoms): 17 s on 4 vCPUs (Intel Xeon).", "Our DFT code, r²SCAN+rVV10 single point, 6 runs (12 atoms): from 25 s (32 k-points) to 57 s (24 k-points, spin-polarised) on 4 vCPUs (Intel Xeon), summing to 4.2 min.", "Our DFT code, r²SCAN+rVV10 relaxation, 4 runs (12 atoms): from 14 s (108 k-points, 2 steps) to 52 s (60 k-points, 15 steps) on 16 vCPUs (Intel Xeon), summing to 2.2 min.", "Our DFT code, r²SCAN+rVV10 relaxation, 2 runs (12 atoms): 47 s (16 k-points, 5 steps) and 63 s (24 k-points, 8 steps) on 4 vCPUs (Intel Xeon).", "Our DFT code, r²SCAN+rVV10 single point with band energies, 4 runs (12 atoms, 72 k-points): from 12 s (bands at 29 k-points) to 42 s (bands at 95 k-points) on 16 vCPUs (Intel Xeon), summing to 94 s.", "Our DFT code, r²SCAN+rVV10 single point with band energies (12 atoms, 72 k-points, bands at 13 k-points): 39 s on 4 vCPUs (Intel Xeon).", "Our DFT code, r²SCAN+rVV10+SOC single point with band energies, 2 runs (12 atoms, 32 k-points): 29 s (bands at 15 k-points) and 54 s (with a search for the band edges over many further k-points) on 16 vCPUs (Intel Xeon).", "Together these used 1.8 vCPU-hours."]}}